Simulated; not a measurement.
{"formula": "Ca2N", "space_group": "R-3m", "property": "the elastic constants, and the bulk, shear and Young's moduli, in a hybrid", "method": {"name": "small strains in a hybrid, starting from the crystal as relaxed in r²SCANh", "program": "dft", "run_in": "r²SCANh", "as_run": ["The DFT code strained the relaxed crystal in r²SCANh. Its stresses are corrected for a coarse k-mesh by runs of r²SCAN. r²SCAN has next to no gap there, so a second coarse mesh checks that correction. With unscreened exchange a metal's shear constants may be further off."], "by_quantity": ["bulk modulus: r²SCANh, Hill's mean"], "in_general": "The crystal is strained slightly along each independent direction, in the hybrid that relaxed it and its own magnetic order. Each cell's atoms are relaxed on a coarse k-mesh, and r²SCAN's change of stress on a fine one corrects for that, except in a magnetic or correlated insulator, or where a strain nearly closes r²SCAN's gap. The moduli are Hill's means at 0 K. The DFT code relaxes the crystal and each strained cell's atoms, and gives the stresses. Our own scripts combine them and fit the constants.", "caveats": ["Those differ slightly, which adds to the error of any difference between the runs, and can by itself fail a check."]}, "caution": "Some of these results are doubtful; see the notes after them.", "values": {"bulk_modulus_in_GPa": 37, "shear_modulus_in_GPa": 16, "Young's_modulus_in_GPa": 42}, "structure": {"cell": {"a": 3.593, "c": 19.336}, "sites": [["Ca", "6c", 0, 0, 0.2692], ["N", "3a", 0, 0, 0]], "relaxed_in": "r²SCANh", "starting_structure": "a measured one from the Crystallography Open Database"}, "notes_on_the_results": {"notes": ["The DFT code strained the relaxed crystal in r²SCANh. Its stresses are corrected for a coarse k-mesh by runs of r²SCAN. r²SCAN has next to no gap there, so a second coarse mesh checks that correction. With unscreened exchange a metal's shear constants may be further off.", "Elastic constants in GPa (atoms relaxed under strains of about 2%, x along a and y in the plane of a and b): C₁₁ = 109, C₁₂ = 29.8, C₁₃ = 5.0, C₃₃ = 58.5, C₄₄ = 3.3, C₁₄ = −1.3.", "A polycrystal, by Hill's mean: bulk modulus 36.9 GPa, shear modulus 16.1 GPa, Young's modulus 42.1 GPa, Poisson's ratio 0.31. The crystal is so anisotropic that the mean is only a rough guide, since Reuss's and Voigt's bounds put the shear modulus between 7.2 and 25.0 GPa.", "With 500 k-points on the coarse mesh in place of 432, the bulk and shear moduli are 36.9 and 16.1 GPa, and single strains' stiffnesses move by up to 1%.", "Held at r²SCANh's lattice and not its own, and with its atoms relaxed, r²SCAN gives a bulk modulus of 36.2 GPa and a shear modulus of 15.9 GPa."], "on_the_method": {"caveats": ["With 500 k-points on the coarse mesh in place of 432, the bulk and shear moduli are 36.9 and 16.1 GPa, and single strains' stiffnesses move by up to 1%."]}}, "run_times": {"this_calculation": ["r²SCAN relaxation in a fixed cell for the elastic constants, 5 runs (3 atoms, 21×21×21 k-mesh): from 14 s (3 steps) to 88 s (5 steps) on 16 vCPUs (AMD EPYC), summing to 4.3 min.", "r²SCANh relaxation in a fixed cell for the elastic constants, 4 runs (3 atoms, 432 k-points, 3 steps): 1.8 to 2.6 min each on 16 vCPUs (AMD EPYC), summing to 8.5 min.", "r²SCAN single point for the elastic constants, 8 runs (3 atoms): from 5 s (432 k-points) to 6 s (500 k-points) on 4 vCPUs (AMD EPYC), summing to 47 s.", "r²SCAN single point for the elastic constants, 4 runs (3 atoms, 21×21×21 k-mesh): 10 to 15 s each on 16 vCPUs (AMD EPYC), summing to 51 s.", "r²SCANh single point for the elastic constants, 4 runs (3 atoms, 500 k-points): 32 to 51 s each on 16 vCPUs (AMD EPYC), summing to 3.0 min.", "Together these used 4.5 vCPU-hours."]}}